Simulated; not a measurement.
{"formula": "BaMn2F6", "space_group": "P-31m", "property": "lattice thermal conductivity", "of": {"temperature_K": 300}, "method": {"name": "harmonic phonons by finite displacements in r²SCAN+U", "program": "Our DFT code for the forces and phonopy 4.13 for the interpolation, with our own scripts for the force constants and sums", "known_error": "In our tests of r²SCAN, 11 of 136 crystals with a measured structure had an imaginary mode, and in 7 crystals whose lowest mode was at 20i to 73i cm⁻¹, VASP's lay within 9 cm⁻¹ of it."}, "notes": ["The remaining notes are on the crystal's structure and ground state.", "In our tests on five chlorides and bromides, the gap in r²SCAN with a U was up to 1.5 eV too narrow. We have tested no fluoride, whose gap may be several eV too narrow.", "r²SCAN+U can choose the wrong magnetic order, or give one to a crystal that really has none."], "caution": "Some of these results are doubtful; see the notes after them.", "values": {"conductivity_W_per_m_K": null}, "structure": {"cell": {"a": 5.602, "c": 5.535}, "sites": [["Ba", "1a", 0, 0, 0], ["Mn", "2d", "1/3", "2/3", 0.5], ["F", "6k", 0.3701, 0, 0.2901]], "relaxed_in": "r²SCAN+U (U = 1.7 eV on Mn)", "starting_structure": "a calculated one from the Alexandria database"}, "ground_state": {"method": "r²SCAN+U", "program": "our DFT code", "energy_above_hull_meV_per_atom": 26, "magnetic_order": "ferromagnetic", "kind_of_order_is_decided_in_this_method": false}, "notes_on_the_results": {"notes": ["No conductivity was calculated, since the Boltzmann equation needs every phonon to be real.", "There are imaginary modes at 1 of the 4 wavevectors that were calculated. The lowest calculated mode is 25i cm⁻¹ at L. It has 52% of its kinetic energy on Ba, 33% on F and 16% on Mn, and moves the atoms mostly perpendicular to c. So the crystal would probably distort at 0 K, unless zero-point motion prevents it. Heat can make such a structure stable, which harmonic phonons can't show.", "The remaining notes are on the crystal's structure and ground state.", "The magnetic order is undecided, since the lowest states are too close to rank with confidence.", "The gap depends on the order: in r²SCAN+U and on the same k-points, another state, with opposed spins and no net moment, has a gap that is 0.25 eV wider."]}, "run_times": {"this_property": ["Our DFT code, r²SCAN+U single point (9 atoms, 192 k-points, spin-polarised): 21 s on 4 vCPUs (AMD EPYC).", "Our DFT code, r²SCAN+U single point, 28 runs (spin-polarised): from 12 s (9 atoms, 192 k-points) to 33 s (18 atoms, 96 k-points) on 16 vCPUs (AMD EPYC), summing to 11 min.", "Our DFT code, PBEsol+U single point, 2 runs (9 atoms, spin-polarised): 8 s (4×4×4 k-mesh) and 14 s (7×7×7 k-mesh) on 4 vCPUs (AMD EPYC).", "Our DFT code, PBEsol+U relaxation (9 atoms, 4×4×4 k-mesh, spin-polarised, 5 steps): 10 s on 4 vCPUs (AMD EPYC).", "Our DFT code, PBEsol+U single point with band energies, 3 runs (9 atoms, 7×7×7 k-mesh, spin-polarised): from 16 s (bands at 15 k-points) to 25 s (bands at 67 k-points) on 4 vCPUs (AMD EPYC), summing to 57 s.", "Our DFT code, PBEsol+U DFPT permittivity and Born charges with their ground state (9 atoms, 80 k-points, further k-points of its own for the field's response, spin-polarised): 15 s on 16 vCPUs (AMD EPYC).", "phonopy, phonon spectrum and thermal properties from given force constants (9 atoms): 3 s on 4 vCPUs (AMD EPYC).", "phonopy, phonon density of states from given force constants (9 atoms): 3 s on 4 vCPUs (AMD EPYC).", "Together these used 3.3 vCPU-hours."]}}